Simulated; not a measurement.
{"formula": "C16H20O", "space_group": "P-1", "property": "band gap", "method": {"name": "HSE06, without phonons or spin–orbit coupling, but for the values that name the coupling", "program": "dft", "known_error": "In our tests on crystals of molecules or rare-gas atoms, HSE06's gap was 2 to 4.6 eV narrower than our G₀W₀'s and 3.8 narrower than one measured band gap, though 0.3 above one edge of absorption."}, "notes": ["HSE06's band edges were sought on its k-mesh, at points where the ground state's bands lie at or near their edges, and where its own levels pointed to a narrower gap. So a place that symmetry doesn't fix is usually taken from those bands, and is only rough.", "Coordinates of k are in the reciprocal axes of the conventional cell."], "structure": {"cell": {"a": 6.071, "b": 10.369, "c": 10.941, "alpha": 115.42, "beta": 102.49, "gamma": 97}, "sites": [["C", "2i", 0.0159, 0.1846, 0.1524], ["C", "2i", 0.0512, 0.0858, 0.2222], ["C", "2i", 0.0754, 0.1666, 0.3802], ["C", "2i", 0.0657, 0.6929, 0.0984], ["C", "2i", 0.1106, 0.757, 0.2446], ["C", "2i", 0.1295, 0.7649, 0.5956], ["C", "2i", 0.1634, 0.665, 0.664], ["C", "2i", 0.1876, 0.7443, 0.8226], ["C", "2i", 0.1941, 0.6298, 0.8792], ["C", "2i", 0.2446, 0.7003, 0.0382], ["C", "2i", 0.336, 0.8314, 0.3337], ["C", "2i", 0.3582, 0.5352, 0.8293], ["C", "2i", 0.3699, 0.5993, 0.6369], ["C", "2i", 0.4368, 0.521, 0.7207], ["C", "2i", 0.4705, 0.7744, 0.1287], ["C", "2i", 0.4845, 0.1596, 0.7248], ["H", "2i", 0.0305, 0.2528, 0.7112], ["H", "2i", 0.0127, 0.8782, 0.9618], ["H", "2i", 0.0067, 0.5745, 0.6163], ["H", "2i", 0.0173, 0.5582, 0.8336], ["H", "2i", 0.1099, 0.3659, 0.9713], ["H", "2i", 0.0883, 0.0905, 0.4251], ["H", "2i", 0.0982, 1.0096, 0.8298], ["H", "2i", 0.1071, 0.7011, 0.4819], ["H", "2i", 0.1738, 0.272, 0.1926], ["H", "2i", 0.2044, 0.0431, 0.2055], ["H", "2i", 0.2377, 0.2533, 0.437], ["H", "2i", 0.2899, 0.8522, 0.6409], ["H", "2i", 0.3079, 0.1029, 0.6562], ["H", "2i", 0.3303, 0.5243, 0.5234], ["H", "2i", 0.3721, 0.8799, 0.4477], ["H", "2i", 0.3878, 0.2218, 0.9165], ["H", "2i", 0.4239, 0.9039, 0.9901], ["H", "2i", 0.4105, 0.4738, 0.8853], ["H", "2i", 0.4464, 0.551, 0.3091], ["H", "2i", 0.5178, 0.6878, 0.6614], ["O", "2i", 0.4026, 0.8547, 0.889]], "relaxed_in": "r²SCAN+rVV10", "starting_structure": "a measured one from the Crystallography Open Database"}, "values": {"band_gap_eV": 5.26, "gap_type": "indirect, but nearly direct", "valence_top_at": "zone-boundary point k = (0.5, 0, −0.5)", "conduction_bottom_at": "zone-boundary point k = (0.5, −0.5, 0)", "least_direct_gap_eV": 5.28, "least_direct_gap_at": "near k = (−0.47, 0.28, 0.31)", "band_gap_with_spin_orbit_eV": 5.26}, "ground_state": {"method": "r²SCAN+rVV10", "program": "dft", "energy_above_hull_meV_per_atom": 120, "band_gap_eV": 4.4, "magnetic_order": "none"}, "notes_on_the_results": {"notes": ["Spin–orbit coupling doesn't change the gap in r²SCAN on this structure, and so is taken not to change HSE06's.", "The remaining notes are on the crystal's structure and ground state.", "Its volume ends 6% smaller than in the measured structure from which it began. The calculation leaves out thermal and zero-point expansion."]}, "run_times": {"this_property": ["HSE06 single point with band energies (74 atoms, 12 k-points, bands at 7 k-points): 42 s on 16 vCPUs (Intel Xeon).", "r²SCAN single point, 2 runs (74 atoms): 8 s (16 k-points) and 37 s (96 k-points) on 16 vCPUs.", "r²SCAN single point with band energies, 3 runs (74 atoms, 16 k-points): from 24 s (bands at 15 k-points) to 34 s (bands at 86 k-points) on 16 vCPUs (Intel Xeon), summing to 85 s.", "r²SCAN+SOC single point with band energies (74 atoms, 16 k-points, with a search for the band edges over many further k-points): 51 s on 16 vCPUs (Intel Xeon).", "Together these used 59 vCPU-minutes.", "Of these, the runs added for a study of the band edges with spin–orbit coupling (methods run: r²SCAN, r²SCAN+SOC) used 48 vCPU-minutes.", "A calculation may also rest on runs that weren't added for it."]}}